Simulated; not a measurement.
{"fragment": "CH3CNH", "formula": "C2H4N", "face": "Pt(111)", "about": "Part of a network of reactions for the thermal atomic layer deposition of Pt on itself. The slab was cut from the crystal at rev-vdW-DF2's lattice (a = 3.954 Å), and is 6.8 Å thick, with its lowest 50% of atoms held. In rev-vdW-DF2's tests of this slab with Cl, CO and an adatom, a finer k-mesh than the energies' moved an energy of adsorption by up to 0.02 eV (1.5%), a wider cell (where the site was the same) by 0.03 eV (1.7%), and more held layers by 0.04 eV (2.7%), where the percentages are of those energies' mean size.", "method": "Plane-wave PAW DFT. rev-vdW-DF2 made the structures and vibrations, from starts that learned potentials proposed, and r²SCAN+rVV10, optB88-vdW and RPBE are single points on those structures. optB88-vdW is close kin to rev-vdW-DF2, so their agreement shows little, and RPBE has no dispersion, so it binds large fragments too weakly. A star marks what is adsorbed. Each fragment is alone in its cell on a clean face, where a film that grows is crowded and rough. Energies are electronic, with no zero-point energy unless they say so. The slab is Pt76, with its lowest 38 atoms held, in a cell of 1.29 nm² by 25 Å, with a dipole correction. Its k-mesh is 2×2 shifted for structures and 3×3 shifted for energies, which are extrapolated from a Gaussian smearing of 0.2 eV. Each energy had a search for lower electronic states. rev-vdW-DF2's also tested for a magnet, and the other methods have spin only where it found one. Free molecules and solids were relaxed in rev-vdW-DF2 too, in cells and meshes of their own, and each method has one cutoff for them and the slab. Atoms count as bonded within 1.22 times the sum of their covalent radii plus 0.1 Å, and hollows of different stacking aren't told apart. Wavenumbers are with the slab held still, so by the reduced mass the stretch of a bond to one of its atoms is too low, by up to about half where that atom is much the lighter.", "search": "The learned potential PET-MAD relaxed 112 starts, which were made by docking it at random sites. It then tried 64 changes to the lowest. Another learned potential relaxed 144 more starts. DFT relaxed 2 of the proposed structures.", "known_errors": ["Against 9 binding energies of H, O and small molecules on Ru, Rh and Ir, derived from measurements, the mean absolute error was 0.33 eV (29% of the mean size) in rev-vdW-DF2, 0.49 (43%) in r²SCAN+rVV10, 0.33 (29%) in optB88-vdW and 0.29 (25%) in RPBE. In rev-vdW-DF2, all of them were too strong. RPBE's error is mostly that of NH₃ and two alkanes, which it binds too weakly or not at all. In rev-vdW-DF2, 7 differences between them of over 0.2 eV (0.61 on average) were 25% off, and 100% had the right sign. So rev-vdW-DF2 missed our pass mark (0.2 eV and 25%, with differences under 50% off and 85% right in sign). Trends between faces are barely tested. No measured case had a halogen, a precursor or a large ligand, or was on Mo or a compound.", "A random 75 early fragments were searched again, about three times as hard and from another seed. In rev-vdW-DF2 that found a state over 0.1 eV lower (3% of a mean formation energy) in 6 of them, by at most 0.8 eV. The larger ones among them had had about 50 to 65 starts on PET-MAD, where later ones have 112."], "formation_energy_eV": {"reaction": "2 CH4(g) + NH3(g) → CH3CNH* + 3.5 H2(g)", "rev-vdW-DF2": 1.29, "r²SCAN+rVV10": 1.36, "optB88-vdW": 1.28, "RPBE": 2.38, "range": "1.10 eV, 70% of their mean size (0.08 eV without RPBE)", "signs": "agree"}, "in_rev-vdW-DF2": {"bonded": "C to 1 Pt; N to 1 Pt", "bonds_to_the_slab_Å": {"C5–Pt(s)": [1.98], "N6–Pt(s)": [2.04]}, "own_bonds_Å": {"C1–H2": 1.1, "C1–H3": 1.1, "C1–H4": 1.1, "C1–C5": 1.49, "C5–N6": 1.29, "N6–H7": 1.03}, "bader_charge_e": 0.05, "bader_charges_e": {"C1": 0.03, "H2": 0.06, "H3": 0.06, "H4": 0.02, "C5": 0.59, "N6": -1.1, "H7": 0.4}, "work_function_eV": {"clean": 5.95, "with_it": 4.99}, "d_band_centre_of_the_bonded_atoms_when_clean_eV": -2.18, "largest_move_of_a_slab_atom_Å": 0.15, "wavenumbers_cm-1": "55 133 173 190 286 412 433 616 620 945 988 1056 1214 1338 1396 1409 1528 2933 3009 3012 3375", "structure_Å": "C1 0.00 0.00 3.20; H2 -0.95 0.56 3.21; H3 0.81 0.75 3.17; H4 0.09 -0.61 4.11; C5 0.06 -0.84 1.97; N6 0.21 -2.12 1.97; H7 0.29 -2.65 2.85; Pt(s) -0.08 -0.09 0.14; Pt(s) 0.22 -2.94 0.11"}, "run_times": ["a search for a fragment's poses with the learned potential PET-MAD (83 atoms): 910 s on 16 vCPUs (Intel Xeon).", "relaxations with a learned potential, and not DFT (83 atoms): 24 s on one shared H100.", "rev-vdW-DF2 relaxation of a slab, 3 runs (76 to 83 atoms): 85 to 907 s each on 16 vCPUs (Intel Xeon).", "rev-vdW-DF2 single point on a slab, with a search for lower electronic states, 3 runs (76 to 83 atoms): 26 to 1,010 s each on 16 vCPUs (AMD EPYC, Intel Xeon).", "r²SCAN+rVV10 single point on a slab, with a search for lower electronic states, 2 runs (76 to 83 atoms): 201 to 266 s each on 16 vCPUs (AMD EPYC).", "optB88-vdW single point on a slab, with a search for lower electronic states, 2 runs (76 to 83 atoms): 106 to 139 s each on 16 vCPUs (AMD EPYC).", "RPBE single point on a slab, with a search for lower electronic states, 2 runs (76 to 83 atoms): 82 to 88 s each on 16 vCPUs (AMD EPYC, Intel Xeon).", "rev-vdW-DF2 force constants of an adsorbate by finite differences in the DFT code, 2 runs (83 atoms): 729 to 893 s each on 16 vCPUs (AMD EPYC, Intel Xeon)."]}